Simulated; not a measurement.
{"formula": "LaTi3O7", "space_group": "P2_1/m", "property": "electronic permittivity and Born charges", "method": {"name": "HSE06 perturbation theory, with the ions held, on the structure from r²SCAN+U (U = 1.4 eV on Ti), in its magnetic order and averaged over that order's domains", "program": "dft", "known_error": "In our tests of HSE06 on 15 magnetic insulators, beside four in which it gave no value or didn't finish, the electronic permittivity was typically 6% from the measured one, and no crystal's mean error was much over 10%, except in two compounds of Eu, whose values were 20 and 51% too high."}, "notes": ["The indices and the reflectance, at normal incidence, hold well below the gap and above the vibrations, and the polarisability is by Clausius and Mossotti's relation. A single permittivity is a mean over directions, and the single index and the reflectance follow from the mean electronic permittivity. The principal indices are listed lowest first, and the birefringence is their spread.", "Tensors have x along a and y in the plane of a and b, and a Born tensor is that of the atom at its site's listed position, with a row for each direction of the field. An element's sites are numbered in the structure's order.", "The structure's stability wasn't tested in HSE06.", "The remaining notes are on the crystal's structure and ground state.", "r²SCAN+U can choose the wrong magnetic order, or give one to a crystal that really has none.", "A U can give moments to a compound with one d electron that really has none, as it does the metal SrVO₃, and VO₂, whose ions really pair."], "caution": "Some of these results are doubtful; see the notes after them.", "structure": {"cell": {"a": 6.495, "b": 3.899, "c": 10.5, "beta": 96.39}, "sites": [["La", "2e", 0.0019, 0.25, 0.1613], ["Ti", "2e", 0.253, 0.25, 0.6526], ["Ti", "2e", 0.5432, 0.25, 0.8961], ["Ti", "2e", 0.6948, 0.25, 0.5529], ["O", "2e", 0.2405, 0.25, 0.8364], ["O", "2e", 0.3627, 0.25, 0.4834], ["O", "2e", 0.4663, 0.25, 0.0778], ["O", "2e", 0.5539, 0.25, 0.7165], ["O", "2e", 0.7708, 0.25, 0.3644], ["O", "2e", 0.8403, 0.25, 0.9369], ["O", "2e", 0.9485, 0.25, 0.6527]], "relaxed_in": "r²SCAN+U (U = 1.4 eV on Ti)", "starting_structure": "a guess, made by putting other elements into another crystal's structure, and relaxing or resizing it with learned potentials"}, "values": {"electronic_permittivity": 6.02, "refractive_index": 2.45, "principal_refractive_indices": [2.221, 2.553, 2.571], "birefringence": 0.35, "reflectance_below_the_gap": 0.177, "electronic_polarisability_Å3_per_formula_unit": 19.7, "electronic_permittivity_tensor": [[5.03, 0, -0.38], [0, 6.61, 0], [-0.38, 0, 6.42]], "born_charges_e": [{"site": "La", "mean": 4.56, "tensor": [[4.26, 0, -0.51], [0, 4.58, 0], [-0.8, 0, 4.85]]}, {"site": "Ti1", "mean": 5.69, "tensor": [[5.04, 0, -0.27], [0, 7.09, 0], [0.55, 0, 4.95]]}, {"site": "Ti2", "mean": 6.12, "tensor": [[5.18, 0, 0.2], [0, 5.95, 0], [1.0, 0, 7.24]]}, {"site": "Ti3", "mean": 2.78, "tensor": [[4.55, 0, 1.1], [0, 1.89, 0], [0.69, 0, 1.91]]}, {"site": "O1", "mean": -3.01, "tensor": [[-3.14, 0, -0.12], [0, -2.26, 0], [-0.31, 0, -3.64]]}, {"site": "O2", "mean": -2.0, "tensor": [[-1.89, 0, -0.12], [0, -3.43, 0], [-0.26, 0, -0.66]]}, {"site": "O3", "mean": -3.2, "tensor": [[-1.48, 0, 0.57], [0, -4.87, 0], [0.59, 0, -3.27]]}, {"site": "O4", "mean": -2.66, "tensor": [[-2.75, 0, 0.11], [0, -0.86, 0], [-0.31, 0, -4.37]]}, {"site": "O5", "mean": -2.49, "tensor": [[-1.42, 0, 0.39], [0, -4.09, 0], [0.41, 0, -1.96]]}, {"site": "O6", "mean": -3.02, "tensor": [[-3.8, 0, -0.17], [0, -2.32, 0], [-0.66, 0, -2.95]]}, {"site": "O7", "mean": -2.77, "tensor": [[-4.55, 0, -1.2], [0, -1.68, 0], [-0.9, 0, -2.09]]}]}, "ground_state": {"method": "r²SCAN+U", "program": "dft", "energy_above_hull_meV_per_atom": 12, "magnetic_order": "antiferromagnetic"}, "notes_on_the_results": {"notes": ["Where the gap without exact exchange is narrow or closed, as it is here, HSE06's electronic permittivity can be far off."]}, "run_times": {"this_property": ["HSE06 single point (44 atoms, 18 k-points, spin-polarised): 2.3 min on 16 vCPUs (AMD EPYC).", "HSE06 DFPT permittivity and Born charges with their ground state (44 atoms, 18 k-points, further k-points of its own for the field's response, spin-polarised): 22 min on 32 vCPUs (AMD EPYC).", "Together these used 13 vCPU-hours."]}}